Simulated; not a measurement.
{"material": "amorphous SiO₂/largely crystalline HfO₂ with an oxide layer of 75% Nb and 25% Sr", "family": "dipole layers between amorphous silica and largely crystalline hafnia", "design": {"dopant": "Sr", "codopant": "Nb", "share": 75}, "added_cations_1e14_per_cm2": {"Nb": 5.44, "Sr": 1.81}, "method": "Learned potentials made this structure. NEP89 quenched the two films, and PET-MAD relaxed them, and then, with every mass set to 25 u, melted the middle of the stack at 5000 K, held it at 3200 K for 4.5 ps, cooled it to 1400 K in 9 ps and then to 100 K, and relaxed it. r²SCAN at 500 eV (PAW, Γ point, dipole correction) then relaxed it for up to 12 steps, towards 0.12 eV/Å. Atoms tagged 0 stayed where the potentials put them, and those tagged 2 moved as one body. The undoped stacks' and crystalline oxides' values were calculated beforehand in the DFT code, with the same PAW files. A threshold shift is the vacuum step of a blank, which is the same stack with a layer of HfO₂, less this stack's.", "check_against_measurements": "This method missed its check: for six elements, differences between mean shifts were 0.32 V off, where 0.25 was allowed and predicting no change gives 0.44. That supports a large change's direction, and not its size. The other quantities are unchecked. No measured shift was compared for Nb. Measured with Sr alone, in other stacks: the most negative of five caps of unknown dose (Kirsch et al., Applied Physics Letters, 2008), whose shifts were 0.25 to 0.6 V in size (Sivasubramani et al., VLSI Symposium 2007).", "limits": "There is no silicon channel, gate metal or fixed charge, and the layer was put at the interface by hand. The potentials have no explicit long-range electrostatics. PET-MAD's energies favour large dipoles more than r²SCAN's do, so it probably exaggerates differences between layers. The slab's free faces can set its gap. The melt's height is fixed by an assumed volume for each oxide, which the added thickness mostly repeats.", "note": "This is one small glass. Its step scatters from glass to glass by 0.6 to 1.2 V, depending on the layer, so only the mean of many is a prediction. A state's shares are as the DFT code divides it among the atoms, and another division would give other shares.", "zero_of_the_shifts": "The blank only adds HfO₂ to HfO₂, which should shift nothing, yet its vacuum step lies 0.26 ± 0.05 V from that of the stack with no layer, for an unknown cause. So the zero of these shifts is unsure by about that much, and those from the blank were mostly more negative than the measured ones.", "threshold_shift_of_all_cells_V": {"mean": -0.516, "standard_error": 0.071, "cells": 128, "mean_from_the_stack_with_no_layer": -0.252}, "r2SCAN": {"vacuum_step_hafnia_less_silica_eV": -1.31, "slab_gap_eV": 3.558, "highest_filled_state_shares": {"O": 0.95, "Si": 0.0, "Hf": 0.04, "Nb": 0.0, "Sr": 0.0}, "lowest_empty_state_shares": {"O": 0.31, "Si": 0.01, "Hf": 0.03, "Nb": 0.65, "Sr": 0.0}, "threshold_shift_V": 0.208, "largest_force_left_eV_per_angstrom": 0.046, "dopants": {"Nb": {"effective_coordination_number": 4.7, "oxygen_bond_angstrom": 1.918, "share_of_its_oxygens_on_Si": 0.22, "share_of_its_oxygens_on_Hf": 0.59}, "Sr": {"effective_coordination_number": 5.44, "oxygen_bond_angstrom": 2.566, "share_of_its_oxygens_on_Si": 0.17, "share_of_its_oxygens_on_Hf": 0.75}}, "Si_O_Si_bridges": 44, "oxygens_on_one_Si": 8, "O_O_bonds": 0}, "structure_from_the_learned_potentials": {"cell_angstrom": [10.5, 10.5, 29.0], "elements": "O Si O Si O O Si Si O Si O Si O O O O Si O O O O Si Si O O O Si O O O O O Si O O O O Si O O O O Si O O Si Si Si O O O Si O O Si O O O O O O Si Si O O O O O Si Si Si Si O O O O O Hf O Hf O Hf O O O O Hf O O O Hf O O O Hf Hf O O O O O Hf O O O Hf O O O O O Hf Hf Hf Hf Hf Hf O O Hf O O O O Hf Hf O Hf O O Hf O Hf O O O O Hf Hf Hf O O O O Nb Sr Nb O O O O O O Nb Sr O O O Nb O Nb O O O O O O Nb O", "tags": "1100011110000011101010000110011010101000100101000000110010011111111111001212111211112212122112111112212212221221121221222122121222221111221212111111111111111111111111111", "positions_angstrom": [[4.078, 9.806, 10.194], [6.564, 2.293, 10.971], [5.775, 4.204, 5.338], [0.482, 7.724, 5.982], [7.397, 4.171, 7.348], [3.05, 3.91, 9.801], [5.538, 10.163, 10.792], [4.017, 7.15, 11.405], [6.075, 3.49, 11.937], [7.151, 4.893, 5.901], [1.87, 5.605, 8.217], [2.647, 4.184, 8.227], [4.549, 8.046, 6.239], [10.038, 4.964, 7.213], [6.884, 2.659, 9.429], [6.643, 5.368, 10.366], [6.35, 6.729, 9.592], [0.224, 9.252, 5.437], [7.69, 7.621, 9.424], [6.677, 8.81, 7.352], [5.366, 1.238, 11.086], [1.114, 0.074, 5.89], [10.056, 5.0, 5.582], [2.691, 8.866, 8.143], [0.391, 0.531, 7.258], [1.23, 4.681, 11.461], [2.378, 3.56, 11.26], [0.072, 7.45, 7.557], [1.223, 1.496, 5.109], [10.15, 5.825, 9.705], [10.413, 1.035, 11.995], [8.544, 4.627, 5.077], [2.73, 9.05, 9.736], [0.797, 4.043, 5.101], [1.943, 2.044, 10.879], [3.434, 2.932, 5.393], [6.724, 10.055, 9.677], [5.918, 7.465, 6.87], [4.088, 4.281, 7.492], [10.306, 6.548, 5.099], [3.851, 7.966, 12.816], [8.363, 1.619, 7.443], [0.286, 5.98, 8.238], [9.589, 3.448, 10.843], [2.669, 10.062, 5.943], [9.404, 1.853, 10.981], [9.507, 0.617, 8.065], [7.537, 9.067, 8.698], [5.611, 6.534, 8.163], [2.092, 7.518, 5.93], [8.942, 9.605, 8.17], [4.738, 3.371, 6.295], [7.922, 1.613, 11.557], [9.753, 1.194, 9.553], [7.131, 2.637, 7.833], [1.788, 3.089, 7.355], [9.393, 5.697, 12.242], [5.706, 2.26, 7.066], [6.842, 6.506, 5.933], [6.727, 5.856, 12.994], [5.335, 7.583, 10.546], [1.401, 0.642, 11.41], [5.951, 5.082, 11.823], [4.373, 5.603, 11.744], [3.0, 3.464, 12.78], [2.731, 7.585, 10.502], [5.994, 9.455, 12.177], [1.488, 9.959, 10.286], [2.899, 4.076, 14.32], [10.188, 4.943, 11.071], [1.808, 2.898, 5.717], [3.081, 8.616, 6.577], [2.173, 0.014, 20.313], [2.048, 8.968, 23.919], [1.637, 5.057, 14.576], [5.548, 8.966, 23.915], [9.386, 5.253, 20.299], [0.362, 6.812, 19.872], [6.401, 10.173, 14.863], [3.799, 2.568, 23.481], [3.974, 1.66, 17.931], [4.031, 1.974, 19.897], [5.097, 6.12, 17.724], [7.672, 3.169, 18.163], [3.801, 4.038, 22.09], [7.3, 4.037, 22.099], [1.603, 9.817, 16.891], [2.057, 6.525, 23.863], [2.55, 5.276, 17.489], [0.298, 4.041, 22.102], [7.298, 2.564, 23.485], [0.328, 10.238, 15.282], [5.106, 0.101, 20.135], [9.048, 6.524, 23.87], [3.591, 5.988, 19.389], [0.578, 1.091, 19.528], [8.882, 8.78, 16.746], [2.216, 7.662, 19.501], [2.027, 2.532, 19.574], [2.052, 3.717, 23.911], [7.302, 1.312, 21.899], [3.642, 9.161, 19.728], [3.807, 6.566, 21.904], [0.291, 1.315, 21.904], [6.914, 8.6, 18.552], [5.551, 5.155, 22.387], [0.296, 9.286, 22.105], [7.301, 6.564, 21.908], [7.206, 5.518, 15.532], [3.797, 9.286, 22.098], [9.046, 3.715, 23.919], [9.314, 4.385, 18.497], [0.969, 5.794, 16.36], [3.8, 7.817, 23.491], [9.924, 8.432, 15.059], [0.298, 7.82, 23.498], [9.048, 5.156, 22.394], [1.886, 5.341, 20.297], [5.55, 1.272, 23.851], [7.299, 7.816, 23.495], [3.797, 1.311, 21.899], [0.223, 9.754, 18.456], [7.301, 9.284, 22.1], [5.55, 6.522, 23.864], [2.538, 3.078, 17.558], [0.297, 2.568, 23.489], [7.513, 5.578, 18.485], [5.549, 10.4, 22.382], [0.3, 6.567, 21.913], [9.046, 8.967, 23.923], [2.047, 10.403, 22.387], [5.546, 3.714, 23.911], [6.927, 7.017, 19.778], [4.92, 7.663, 19.833], [4.002, 3.942, 19.003], [9.092, 0.141, 20.242], [2.047, 1.276, 23.855], [9.047, 10.404, 22.388], [7.802, 1.718, 19.708], [2.052, 5.157, 22.389], [5.437, 7.57, 15.146], [9.045, 1.273, 23.862], [0.237, 3.886, 17.019], [5.604, 5.357, 20.227], [2.463, 9.053, 13.637], [0.142, 2.196, 15.156], [8.502, 5.43, 13.954], [1.059, 7.875, 16.305], [3.372, 9.498, 17.834], [9.758, 6.318, 15.117], [2.299, 0.154, 12.67], [5.968, 2.676, 19.863], [8.983, 7.879, 19.824], [8.68, 9.336, 18.496], [5.515, 10.408, 17.086], [1.25, 1.335, 17.459], [5.479, 3.863, 16.755], [8.899, 3.731, 14.168], [6.396, 8.705, 13.907], [2.659, 2.905, 15.454], [5.434, 5.741, 15.869], [8.183, 8.174, 13.943], [7.723, 0.516, 18.14], [3.024, 9.627, 15.249], [4.27, 4.928, 14.606], [10.333, 6.16, 18.077], [0.876, 8.204, 13.521], [6.012, 4.196, 18.482], [9.643, 2.592, 19.534]]}, "structure_after_r2SCAN": {"cell_angstrom": [10.5, 10.5, 29.0], "elements": "O Si O Si O O Si Si O Si O Si O O O O Si O O O O Si Si O O O Si O O O O O Si O O O O Si O O O O Si O O Si Si Si O O O Si O O Si O O O O O O Si Si O O O O O Si Si Si Si O O O O O Hf O Hf O Hf O O O O Hf O O O Hf O O O Hf Hf O O O O O Hf O O O Hf O O O O O Hf Hf Hf Hf Hf Hf O O Hf O O O O Hf Hf O Hf O O Hf O Hf O O O O Hf Hf Hf O O O O Nb Sr Nb O O O O O O Nb Sr O O O Nb O Nb O O O O O O Nb O", "tags": "1100011110000011101010000110011010101000100101000000110010011111111111001212111211112212122112111112212212221221121221222122121222221111221212111111111111111111111111111", "positions_angstrom": [[4.074, 9.76, 10.212], [6.558, 2.242, 10.962], [5.775, 4.204, 5.338], [0.482, 7.724, 5.982], [7.397, 4.171, 7.348], [3.085, 3.876, 9.77], [5.546, 10.115, 10.79], [4.015, 7.128, 11.41], [6.08, 3.45, 11.912], [7.151, 4.893, 5.901], [1.87, 5.605, 8.217], [2.647, 4.184, 8.227], [4.549, 8.046, 6.239], [10.038, 4.964, 7.213], [6.876, 2.634, 9.424], [6.642, 5.346, 10.348], [6.353, 6.716, 9.589], [0.224, 9.252, 5.437], [7.687, 7.619, 9.424], [6.677, 8.81, 7.352], [5.364, 1.188, 11.097], [1.114, 0.074, 5.89], [10.056, 5.0, 5.582], [2.691, 8.866, 8.143], [0.391, 0.531, 7.258], [1.241, 4.561, 11.434], [2.392, 3.456, 11.183], [0.072, 7.45, 7.557], [1.223, 1.496, 5.109], [10.166, 5.801, 9.701], [10.433, 1.028, 11.991], [8.544, 4.627, 5.077], [2.734, 8.995, 9.74], [0.797, 4.043, 5.101], [1.918, 1.968, 10.73], [3.434, 2.932, 5.393], [6.71, 10.062, 9.647], [5.918, 7.465, 6.87], [4.088, 4.281, 7.492], [10.306, 6.548, 5.099], [3.871, 8.004, 12.779], [8.363, 1.619, 7.443], [0.286, 5.98, 8.238], [9.568, 3.41, 10.779], [2.669, 10.062, 5.943], [9.402, 1.824, 10.97], [9.507, 0.617, 8.065], [7.537, 9.067, 8.698], [5.611, 6.534, 8.163], [2.092, 7.518, 5.93], [8.942, 9.605, 8.17], [4.738, 3.371, 6.295], [7.923, 1.565, 11.539], [9.77, 1.149, 9.558], [7.131, 2.637, 7.833], [1.788, 3.089, 7.355], [9.405, 5.627, 12.191], [5.706, 2.26, 7.066], [6.842, 6.506, 5.933], [6.755, 5.76, 12.985], [5.334, 7.549, 10.542], [1.402, 0.598, 11.36], [5.947, 5.041, 11.798], [4.378, 5.578, 11.749], [3.08, 3.273, 12.648], [2.743, 7.52, 10.468], [6.093, 9.378, 12.119], [1.469, 9.872, 10.292], [2.98, 3.817, 14.201], [10.212, 4.879, 11.032], [1.808, 2.898, 5.717], [3.081, 8.616, 6.577], [2.335, -0.311, 20.098], [2.165, 8.586, 23.699], [1.68, 4.744, 14.436], [5.665, 8.584, 23.695], [9.498, 4.893, 20.094], [0.477, 6.49, 19.672], [6.616, 9.906, 14.75], [3.916, 2.186, 23.261], [3.988, 1.266, 17.716], [4.09, 1.576, 19.666], [5.203, 5.774, 17.558], [7.791, 2.772, 17.964], [3.918, 3.656, 21.87], [7.417, 3.654, 21.879], [1.768, 9.466, 16.765], [2.174, 6.143, 23.643], [2.672, 4.973, 17.315], [0.414, 3.659, 21.882], [7.414, 2.182, 23.266], [0.746, 9.877, 14.919], [5.242, -0.28, 19.921], [9.164, 6.142, 23.65], [3.72, 5.613, 19.233], [0.675, 0.705, 19.346], [9.168, 8.721, 16.469], [2.357, 7.291, 19.382], [2.094, 2.183, 19.376], [2.168, 3.334, 23.691], [7.419, 0.929, 21.679], [3.788, 8.765, 19.583], [3.923, 6.184, 21.685], [0.407, 0.933, 21.684], [7.124, 8.098, 18.172], [5.668, 4.773, 22.167], [0.412, 8.904, 21.885], [7.418, 6.182, 21.688], [7.315, 5.214, 15.45], [3.914, 8.904, 21.878], [9.163, 3.333, 23.699], [9.43, 3.997, 18.32], [1.094, 5.507, 16.221], [3.916, 7.435, 23.272], [10.097, 8.108, 14.794], [0.415, 7.437, 23.278], [9.165, 4.774, 22.175], [1.986, 4.965, 20.077], [5.666, 0.89, 23.631], [7.415, 7.434, 23.275], [3.914, 0.929, 21.679], [0.393, 9.307, 18.361], [7.417, 8.901, 21.881], [5.666, 6.14, 23.644], [2.577, 2.77, 17.394], [0.413, 2.186, 23.269], [7.626, 5.16, 18.277], [5.666, 10.018, 22.162], [0.417, 6.185, 21.693], [9.163, 8.585, 23.703], [2.163, 10.021, 22.168], [5.662, 3.332, 23.692], [7.081, 6.622, 19.539], [5.114, 7.314, 19.647], [4.09, 3.564, 18.797], [9.19, -0.242, 20.015], [2.163, 0.894, 23.636], [9.163, 10.022, 22.169], [7.874, 1.34, 19.504], [2.168, 4.775, 22.169], [5.578, 7.342, 15.06], [9.161, 0.891, 23.642], [0.415, 3.524, 16.878], [5.72, 4.971, 20.012], [2.428, 9.064, 13.634], [0.271, 1.883, 14.931], [8.565, 5.191, 13.878], [1.224, 7.558, 16.122], [3.485, 9.052, 17.697], [9.846, 6.059, 15.017], [2.307, 0.162, 12.634], [6.04, 2.278, 19.627], [9.09, 7.528, 19.632], [8.806, 8.991, 18.277], [5.548, 10.008, 16.873], [1.285, 0.947, 17.279], [5.588, 3.534, 16.546], [9.026, 3.496, 13.986], [6.521, 8.472, 13.769], [2.76, 2.609, 15.289], [5.534, 5.512, 15.714], [8.323, 7.965, 13.765], [7.746, 0.106, 17.983], [3.272, 9.455, 15.198], [4.318, 4.711, 14.495], [10.425, 5.814, 17.892], [1.037, 7.906, 13.31], [6.114, 3.797, 18.265], [9.736, 2.201, 19.343]]}, "run_times": ["melt and quench of 2 cells with the learned potential PET-MAD, 64 runs (169 atoms): 2,205 to 4,944 s each on 4 vCPUs (AMD EPYC, Intel Xeon).", "r²SCAN relaxation, 128 runs (169 atoms): 111 to 1,099 s each on 16 vCPUs (AMD EPYC, Intel Xeon).", "HSE06 single point, 4 runs (169 atoms): 455 to 618 s each on 16 vCPUs (AMD EPYC)."]}